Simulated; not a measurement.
{"formula": "NaUO2F2", "space_group": "P2_1/c", "property": "orbital make-up of the electronic states", "method": {"name": "r²SCAN+U (U = 1 eV on uranium), with Löwdin's projections of the states", "program": "dft", "known_error": "We haven't tested it with a U on an f shell, and without a U another choice of orbitals often changes a share by 10 to 60% of itself, and typically moves a centre by 0.1 eV, or by 0.3 for an early metal's d and 0.7 for a metal's p."}, "notes": ["The DFT code projects the states on free atoms' orbitals, made orthogonal by Löwdin's method, and our own script averages over energy, so counts and shares are approximate.", "A shell's centre is the mean energy of the middle 80% of its filled states, over all its element's atoms, and its marks are the means around their 10% and 90% points. Its count includes its share of the bonds, so a formally empty shell has one too.", "What a shell has below the lowest energy that is counted, as in the 2s bands of N, O and F, is left out, so its count can be short.", "Energies are from the valence-band top, and states are counted down to −12 eV. A shell may have gaps between its marks, so its centre is a mean and needn't be a level. Weight in a distant band can pull a mark far out, and the centre too.", "The U lowers the filled states of the shell that it acts on and raises the empty ones, so these figures depend on its size.", "In reality the 5f states of U are much changed by spin–orbit coupling and by correlation, which are left out, so their figures are only a rough guide.", "The shares of the highest filled and the lowest empty state are means over any states that are degenerate with them. Those within 0.3 eV can differ, since a flatter band nearby can outweigh that state.", "The rest of the states lies in shells that aren't named, such as most elements' outer s, or in no orbital, as between the atoms. Most metals' empty p shells aren't projected on, so their neighbours' counts and shares take in part of that weight.", "The d shell of U is wide enough to take in part of the neighbours' states, so its weight in the filled states can be too high.", "The remaining notes are on the crystal's structure and ground state.", "The ground state's moments on uranium are the spins alone, without the orbital moments that spin–orbit coupling brings. The real moments on uranium, and their order, may be quite different, or they may vanish.", "In our tests on UO₂, CeO₂ and CeF₃, the gap in r²SCAN+U was about 1 to 3 eV too narrow (against the measured gaps in Chen and Kaltsoyannis, J. Phys. Chem. C 126, 11426, 2022; Lukens et al., Chemical Science, 2023; and Itoh et al., Journal of Luminescence, 2009).", "With spin–orbit coupling a gap in r²SCAN+U is usually too narrow, so it needn't be nearer the real one than the gap without.", "r²SCAN+U can choose the wrong magnetic order, or give one to a crystal that really has none."], "caution": "The crystal's structure or ground state is in some doubt; see the notes after the results.", "structure": {"cell": {"a": 8.136, "b": 5.701, "c": 7.957, "beta": 100.6}, "sites": [["Na", "4e", 0.1625, 0.2365, 0.3525], ["U", "4e", 0.3334, 0.7405, 0.187], ["O", "4e", 0.3176, 0.6264, 0.9316], ["O", "4e", 0.4371, 0.0771, 0.7972], ["F", "4e", 0.0939, 0.5681, 0.1869], ["F", "4e", 0.1917, 0.0534, 0.0957]], "relaxed_in": "r²SCAN+U (U = 1 eV on uranium)", "starting_structure": "a guess, made by putting other elements into another crystal's structure, and relaxing or resizing it with learned potentials"}, "values": {"filled_shells": {"U 6d": {"electrons_per_atom": 1.5, "centre_eV": -3.98, "lower_mark_eV": -5.1, "upper_mark_eV": -2.3}, "U 5f": {"electrons_per_atom": 2.5, "centre_eV": -1.57, "lower_mark_eV": -3.8, "upper_mark_eV": 0.0}, "O 2p": {"electrons_per_atom": 4.6, "centre_eV": -2.57, "lower_mark_eV": -4.4, "upper_mark_eV": -1.4}, "F 2p": {"electrons_per_atom": 5.5, "centre_eV": -4.22, "lower_mark_eV": -5.0, "upper_mark_eV": -3.1}}, "shares_within_0.3_eV_of_the_valence_band_top_percent": {"U 5f": 98, "O 2p": 1}, "shares_within_0.3_eV_of_the_conduction_band_bottom_percent": {"U 5f": 92, "F 2p": 3, "O 2p": 2, "U 6d": 1, "the rest": 2}, "shares_of_the_highest_filled_state_percent": {"U 5f": 97, "O 2p": 2, "the rest": 1}, "shares_of_the_lowest_empty_state_percent": {"U 5f": 92, "F 2p": 2, "O 2p": 2, "the rest": 4}}, "ground_state": {"method": "r²SCAN+U", "program": "dft", "energy_above_hull_meV_per_atom": 7, "magnetic_order": "antiferromagnetic"}, "notes_on_the_results": {"notes": ["The remaining notes are on the crystal's structure and ground state.", "The electrons with a U may settle in several states, and this is the lowest that a search found in this cell."]}, "run_times": {"this_property": ["r²SCAN+U single point with density of states (24 atoms, 80 k-points, 490-point k-mesh for the density of states, spin-polarised): 4.3 min on 16 vCPUs (Intel Xeon)."]}}